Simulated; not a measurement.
{"formula": "CaLaPt2", "space_group": "Amm2", "property": "electric field gradients and quadrupole couplings", "method": {"name": "r²SCAN", "program": "dft", "known_error": "These runs use's own PAW data, which differ from the ground state's."}, "notes": ["The gradients are for atoms at rest. Vzz is the tensor's principal value of largest size. A coupling is the size of eQVzz/h, for the isotope's tabulated quadrupole moment Q (Stone, IAEA, INDC(NDS)-0833, 2021). A site's number counts its element's sites in the structure's order.", "Spin–orbit coupling is left out, which can move the gradients at and beside Pt. In our tests it moved some heavy elements' by next to nothing, and Bi's in Bi₂Se₃ by over half."], "caution": "Some of these results are doubtful; see the notes after them.", "values": {"sites": {"Ca": {"Vzz_1e21_V_per_m2": -0.35, "asymmetry": 0.2, "isotope": "43Ca", "quadrupole_coupling_size_MHz": 0.345, "highest_NQR_line_MHz": 0.074}, "La": {"Vzz_1e21_V_per_m2": 1.68, "asymmetry": 0.61, "isotope": "139La", "quadrupole_coupling_size_MHz": 8.35, "highest_NQR_line_MHz": 1.72}, "Pt1": {"Vzz_1e21_V_per_m2": 21.0, "asymmetry": 0.75, "Vzz_axis": "along b"}, "Pt2": {"Vzz_1e21_V_per_m2": -17.2, "asymmetry": 0.01, "Vzz_axis": "along a"}}}, "structure": {"cell": {"a": 4.428, "b": 3.989, "c": 10.883}, "sites": [["Ca", "2a", 0, 0, 0], ["La", "2b", 0.5, 0, 0.28], ["Pt", "2a", 0, 0, 0.7208], ["Pt", "2b", 0.5, 0, 0.5541]], "relaxed_in": "r²SCAN", "starting_structure": "a calculated one from the Alexandria database"}, "ground_state": {"method": "r²SCAN", "program": "dft", "energy_above_hull_meV_per_atom": 0, "magnetic_order": "none"}, "notes_on_the_results": {"notes": ["By Löwdin's projections in the DFT code, Pt1's d orbitals hold 9.10 electrons, and dxy + dx²−y² − (dxz + dyz)/2 − dz² is −0.01, with z along the axis of Vzz; Pt2's d orbitals hold 9.16 electrons, and dxy + dx²−y² − (dxz + dyz)/2 − dz² is −0.03, with z along the axis of Vzz. These counts move charge from anions to cations, so they compare only between sites with like neighbours, and to about 0.03 electron. A positive imbalance makes Vzz more positive, but uneven p orbitals, which aren't counted, often outweigh it.", "The gradient at Pt1 and Pt2 is what is left of large parts that cancel.", "At Ca and La, a coarser mesh of k-points may change the gradient by up to a quarter, or by 0.04 × 10²¹ V/m² where it is small.", "We haven't compared a gradient at Pt1 and Pt2 with measurement, so the known error doesn't cover it."]}, "run_times": {"this_property": ["r²SCAN single point with electric field gradients (4 atoms, 10,584 k-points): 60 s on 16 vCPUs (Intel Xeon).", "r²SCAN single point with electric field gradients on a coarser k-mesh as a check (4 atoms, 4,200 k-points): 87 s on 4 vCPUs (Intel Xeon).", "r²SCAN single point (4 atoms, 2,160 k-points): 56 s on 4 vCPUs (AMD EPYC).", "Together these used 26 vCPU-minutes."]}}